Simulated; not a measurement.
{"formula": "AgCuGa2Se4", "space_group": "I-4", "property": "surface energy and band edges", "of": {"face": "(1 1 0)", "terminations": ["AgGaSe2, with Se at 1.93 Å beneath it as cut", "Se, with CuGa at 0.12 Å beneath it as cut"]}, "method": {"name": "r²SCAN on a slab, with HSE06 for the band edges that are marked so", "program": "dft", "known_error": "In our tests on ten faces, ionisation energies were on average 0.4 eV off in HSE06 and 0.8 in r²SCAN, and up to 1.1 and 1.7 too low (MgO), and seven faces' affinities 0.3 and 0.4 eV off on average, and up to 0.9 and 1.2; the surface energy is untested."}, "notes": ["The cut breaks 4.4 Ga–Se (2.42 to 2.44 Å), 2.2 Ag–Se (2.61 Å) and 2.2 Cu–Se (2.43 Å) bonds per nm², for the two new faces together.", "The slab's two sides differ, so its energy and stress are their means, and any pair of numbers is in the order of the terminations.", "The slab is bare and stoichiometric. A learned potential (PET-OMat) chose its cut and starting positions, from which r²SCAN relaxed it, with its middle held. A reconstruction may have been missed.", "The remaining notes are on the crystal's structure and ground state.", "r²SCAN puts Cu's and Ag's filled d levels too high, so such a compound's gap is typically 0.6 to 1.1 eV too narrow, and can close."], "values": {"mean_surface_energy_J_per_m2": 0.37, "ionisation_energy_eV": [5.28, 5.33], "electron_affinity_eV": [4.7, 4.75], "ionisation_energy_hse06_eV": [5.81, 5.85], "electron_affinity_hse06_eV": [4.5, 4.54], "mean_tensile_surface_stress_averaged_over_directions_N_per_m": 0.7, "outer_atoms_move_out_from_slab_middle_A": [{"Se": {"least": -0.06, "greatest": 0.35}, "Ag": -0.54, "Ga": -0.61}, {"Se": 0.44}]}, "structure": {"cell": {"a": 5.785, "c": 11.144}, "sites": [["Ag", "2a", 0, 0, 0], ["Cu", "2c", 0, 0.5, 0.25], ["Ga", "2b", 0, 0, 0.5], ["Ga", "2d", 0, 0.5, 0.75], ["Se", "8g", 0.2352, 0.2361, 0.3682]], "relaxed_in": "r²SCAN", "starting_structure": "a calculated one from the Materials Project", "slab": {"atoms": 40, "thickness_A": 20.5, "surface_cell": {"a": 6.91, "b": 6.91, "gamma": 107.4}}}, "ground_state": {"method": "r²SCAN", "program": "dft", "energy_above_hull_meV_per_atom": 11, "magnetic_order": "none"}, "run_times": {"this_property": ["The learned potential PET-OMat, first guess at the structure, which DFT may not use (8 atoms): 9 s on 4 vCPUs (AMD EPYC).", "The learned potential PET-OMat, screening and relaxations of candidate slabs, 3 runs (at most 128 atoms): from 41 s (1 face) to 7.2 min (14 faces) on 16 vCPUs, summing to 9.3 min.", "r²SCAN single point, 19 runs: from 16 s (48 atoms, 3 k-points, cell with vacuum) to 12 min (144 atoms, 20 k-points, cell with vacuum) on 16 vCPUs (AMD EPYC), summing to 35 min.", "r²SCAN single point, 6 runs: from 30 s (8 atoms, 225 k-points) to 42 s (24 atoms, 9 k-points, cell with vacuum) on 4 vCPUs (AMD EPYC), summing to 3.6 min.", "r²SCAN relaxation in a fixed cell, 8 runs (cell with vacuum): from 30 s (24 atoms, 16 k-points, 5 steps) to 1.9 min (72 atoms, 8 k-points, 6 steps) on 16 vCPUs (AMD EPYC), summing to 7.5 min.", "r²SCAN single point with band energies, 4 runs (cell with vacuum): from 64 s (32 atoms, 25 k-points, bands at 29 k-points) to 3.2 min (72 atoms, 10 k-points, bands at 22 k-points) on 16 vCPUs (AMD EPYC), summing to 6.8 min.", "r²SCAN single point with band energies, 2 runs (8 atoms, bands at 1 k-point): 9 s (75 k-points) and 12 s (5×5×5 k-mesh) on 4 vCPUs (AMD EPYC).", "HSE06 single point with band energies (8 atoms, 75 k-points, bands at 1 k-point): 22 s on 16 vCPUs (AMD EPYC).", "HSE06 single point, 4 runs (cell with vacuum): from 6.2 min (24 atoms, 9 k-points) to 26 min (48 atoms, 3 k-points) on 16 vCPUs (AMD EPYC), summing to 48 min.", "Together these used 29 vCPU-hours.", "These runs were for 5 cuts of its faces together."]}}